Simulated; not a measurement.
{"formula": "Cr6US8", "space_group": "R-3", "property": "altermagnetism and spin splitting", "method": {"name": "r²SCAN", "program": "dft", "known_error": "Its classing of a given order agreed with a second analysis for all 137 antiferromagnets in our tests, so it is as sure as the calculated order and structure."}, "notes": ["These values belong to the calculated collinear order, which may well not be the real one, and another order would have others.", "The values leave out spin–orbit coupling.", "The remaining notes are on the crystal's structure and ground state.", "A partly filled 5f shell has several states in r²SCAN, and a calculation can end in one that is up to 0.1 eV per atom above the lowest, with another gap and another ranking of the magnetic orders.", "The moments on uranium are the spins alone, without the orbital moment, which opposes the spin and is usually as large or larger. The real moments on uranium, and their order, may be quite different, or they may vanish.", "r²SCAN puts the filled 5f levels of uranium too high and the empty ones too low, which can close a gap.", "Without a U, r²SCAN can turn an insulating sulfide or selenide with moments into a metal, as r²SCAN did GaV₄S₈ in our tests, though most such metals had no gap in HSE06 either.", "r²SCAN can give a metal moments that are too large, or that the real one lacks, and can choose the wrong order.", "r²SCAN's large moments on Cr made several metals' volumes over 5% too large in our tests.", "r²SCAN puts the magnetic metals Cr, Fe and Co too low in energy beside many of their compounds, so this crystal's energy above the hull may be too high."], "caution": "The crystal's structure or ground state is in some doubt; see the notes after the results.", "structure": {"cell": {"a": 9.132, "c": 11.319}, "sites": [["Cr", "18f", 0.0228, 0.1946, 0.3931], ["U", "3a", 0, 0, 0], ["S", "6c", 0, 0, 0.2489], ["S", "18f", 0.0113, 0.3899, 0.2504]], "relaxed_in": "r²SCAN", "starting_structure": "a guess, made by putting other elements into another crystal's structure, and relaxing or resizing it with learned potentials"}, "values": {"is_altermagnet": false, "largest_spin_moment_within_a_sphere_μB": 2.88}, "ground_state": {"method": "r²SCAN", "program": "dft", "energy_above_hull_meV_per_atom": 56, "magnetic_order": "antiferromagnetic"}, "notes_on_the_results": {"notes": ["In the calculated order, spins are opposed in 7/9 of the Cr–Cr pairs at 2.91 Å and in 2/3 at 2.95 Å. The real crystal's pattern can be another.", "It isn't an altermagnet, since a translation takes one spin's atoms to the other's, which makes the two spins' bands the same at every k-point. None of the orders that were searched is one.", "The remaining notes are on the crystal's structure and ground state.", "In its magnetic order, a distortion strains the crystal by up to 1.2% and shifts atoms by up to 0.08 Å, which is averaged out in the structure that is given.", "Spin–orbit coupling takes the ground state's density of states at the Fermi level from 0.21 to 0.26 per eV per atom."]}}